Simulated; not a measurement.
{"material": "TaH2", "space_group": "Fm-3m (225)", "method": "Plane-wave PAW DFT in our DFT code, on a perfect, fully ordered crystal, which may really be disordered, or stable only at another pressure or temperature. The main method, r²SCAN, relaxed it at 0 K within its space group, and searched its primitive cell for a lower electronic or magnetic state. Its Fermi surface is in r²SCAN, PBEsol, LAK (the meta-GGA of Lebeda, Aschebrock and Kümmel), HSE06 and r²SCAN with spin–orbit coupling, all from that structure and any moments, with no further search. Spin–orbit coupling is left out unless it's named. The interpolated bands were cut into sheets at a row of energies, for a thermal mean at 295 K, and Chambers's formula was summed over the electrons' semiclassical orbits on them, without magnetic breakdown. Except in any section on phonons, the scattering isn't calculated. Every state is assumed to have either the same mean free path λ or the same relaxation time, whose size then cancels from the weak-field Hall coefficient.", "definitions": "The Hall tensor R is that of E = (R B) × J, and is negative for electrons. Its mean is a third of its trace. The Hall density is 1/|eR|, from that mean, and counts the carriers only for a single round pocket. ρλ is the resistivity times an equal path, and its mean is that of the mean conductivity. The Hall mobility is the size of the mean R over the mean resistivity, so in an anisotropic metal it mixes directions. It's left out where the anisotropy is extreme, or puts it above the mobility for every choice of axes. The ballistic conductance is per area of the named plane. x lies along a, y in the plane of a and b, and z at right angles to both.", "tests": "Our tests, as shares of a Hall tensor's largest component (or of 0.5e-10 m³/C, if that is more), for assumed scattering: in the main method, finer meshes and sheets moved about 4,000 metals' tensors at 0 K by a median 0.3%, about one in 100 by over 10%, and the worst by 56%. Our own sum over the triangles stands in for the orbits where the usual sheets failed, where ρλ differs over tenfold between directions, or where the tensors at 0 and 295 K lie very far apart. In PBEsol, VASP with BoltzTraP2 repeated 131 cells of up to 8 atoms within a median 2.5% for equal paths and 5% for equal times, though a tenth were over about 20% off, and the worst 73%. The finer settings moved the mean transverse magnetoresistance at 100 T nm by a median 0.3% of itself and up to 20%, where it's over 0.001%. HSE06's k-mesh is twice as coarse as the others', and neither it nor the phonons' meshes were tested.", "lab_check": "Our Hall coefficients missed their lab check, which was fixed beforehand for equal paths. In 15 nonmagnetic compounds at room temperature, two of them silicides and none an aluminide, the main method's differed from the measured ones by a median 59%, with one sign wrong, and 5 of 14 elements' signs were wrong too. For equal times the compounds' differed by 57%, with no sign wrong. With the phonons' own scattering they differed by 39%, with no sign wrong, in the 14 that gave a value. Most of the measurements are of films or were read off figures, and three doubtful ones were left out. Other studies of three of our worst misses, which we looked for only afterwards, differ from those used by up to tenfold and lie nearer to ours, so these figures may overstate our errors up to twofold.", "series": ["Crystals in Fm-3m with 2 H and 1 X in the primitive cell: Hall coefficients"], "with_the_phonons'_scattering": {"method": "The linearised Boltzmann equation was solved at 295 K, at each functional's own 0 K lattice and without spin–orbit coupling, with harmonic phonons and their couplings from density-functional perturbation theory. It leaves out thermal expansion, anharmonicity, defects and all other scattering. The mean free path is ρλ over the resistivity, averaged over three axes.", "by_method": {"r²SCAN": {"Hall_coefficient_1e-10_m3_C": -2.45, "resistivity_uohm_cm": 21.1, "mean_free_path_nm": 3.48, "Hall_mobility_cm2_V_s": 12.0, "cell_lengths_A": [4.511, 4.511, 4.511]}, "PBEsol": {"Hall_coefficient_1e-10_m3_C": -2.15, "resistivity_uohm_cm": 17.3, "mean_free_path_nm": 4.15, "Hall_mobility_cm2_V_s": 12.0, "cell_lengths_A": [4.493, 4.493, 4.493]}, "RPBE": {"Hall_coefficient_1e-10_m3_C": -2.25, "resistivity_uohm_cm": 20.9, "mean_free_path_nm": 3.5, "Hall_mobility_cm2_V_s": 11.0, "cell_lengths_A": [4.558, 4.558, 4.558]}}, "the_resistivity's_lab_check": "This method missed its lab check. At room temperature the main method differed from the measured phonon-limited resistivities of 10 compounds by a factor of 1.6 on average (7 too low). Studies of one compound can differ by 70%. It differed from 16 less certain values, most of which include defects' resistance, by a factor of 1.9 on average (15 too low)."}, "Hall_coefficient_at_295_K_for_assumed_scattering_1e-10_m3_C": {"r²SCAN": {"equal_mean_free_paths": -1.71, "equal_relaxation_times": -1.63}, "PBEsol": {"equal_mean_free_paths": -1.72, "equal_relaxation_times": -1.57}, "LAK": {"equal_mean_free_paths": -1.71, "equal_relaxation_times": -1.66}, "HSE06": {"equal_mean_free_paths": -1.66, "equal_relaxation_times": -1.55}, "r²SCAN with spin–orbit coupling": {"equal_mean_free_paths": -1.69, "equal_relaxation_times": -1.81}}, "its_mean_for_equal_paths": {"sign": "All 5 methods with a value have it negative, though they share that assumption.", "range_across_methods_1e-10_m3_C": 0.06, "as_percent_of_their_mean_size": 3.5}, "from_that_mean": {"r²SCAN": {"sign": "as of electrons", "Hall_density_1e22_per_cm3": 3.65, "Hall_density_per_atom": 0.279, "Hall_mobility_for_each_nm_of_path_cm2_V_s": 2.33}, "PBEsol": {"sign": "as of electrons", "Hall_density_1e22_per_cm3": 3.63, "Hall_density_per_atom": 0.277, "Hall_mobility_for_each_nm_of_path_cm2_V_s": 2.38}, "LAK": {"sign": "as of electrons", "Hall_density_1e22_per_cm3": 3.65, "Hall_density_per_atom": 0.28, "Hall_mobility_for_each_nm_of_path_cm2_V_s": 2.38}, "HSE06": {"sign": "as of electrons", "Hall_density_1e22_per_cm3": 3.75, "Hall_density_per_atom": 0.287, "Hall_mobility_for_each_nm_of_path_cm2_V_s": 2.23}, "r²SCAN with spin–orbit coupling": {"sign": "as of electrons", "Hall_density_1e22_per_cm3": 3.69, "Hall_density_per_atom": 0.282, "Hall_mobility_for_each_nm_of_path_cm2_V_s": 2.25}}, "by_band_in_r²SCAN_for_equal_paths": {"about": "The bands near the Fermi level, upwards in energy, but for those with next to no part. Two that a screw axis sticks together on a face of the zone count as one.", "bands": [{"percent_of_the_conductivity": 90.2, "part_of_the_mean_Hall_coefficient_1e-10_m3_C": -0.972}, {"percent_of_the_conductivity": 9.8, "part_of_the_mean_Hall_coefficient_1e-10_m3_C": -0.74}]}, "magnetoresistance": {"about": "The rise of the resistivity in a field, in % and to no finer than 0.001, for equal paths. It depends only on the field times the path. A mean is over fields and currents along x, y and z. These values have no lab check.", "transverse_mean": {"r²SCAN": {"100 T nm": 0.45, "1000 T nm": 17.0}, "PBEsol": {"100 T nm": 0.44, "1000 T nm": 17.0}, "LAK": {"100 T nm": 0.44, "1000 T nm": 17.0}, "HSE06": {"100 T nm": 0.47, "1000 T nm": 16.0}, "r²SCAN with spin–orbit coupling": {"100 T nm": 0.46, "1000 T nm": 17.0}}, "longitudinal_mean": {"r²SCAN": {"100 T nm": 0.1, "1000 T nm": 3.9}, "PBEsol": {"100 T nm": 0.1, "1000 T nm": 3.9}, "LAK": {"100 T nm": 0.1, "1000 T nm": 4.2}, "HSE06": {"100 T nm": 0.11, "1000 T nm": 3.9}, "r²SCAN with spin–orbit coupling": {"100 T nm": 0.11, "1000 T nm": 4.2}}}, "Fermi_surface": {"r²SCAN": {"rho_lambda_1e-16_ohm_m2": 7.35, "mean_speed_1e5_m_s": 6.33, "ballistic_conductance_1e15_S_m2": {"(001)": 1.05, "(110)": 1.01, "(111)": 1.02}}, "PBEsol": {"rho_lambda_1e-16_ohm_m2": 7.24, "mean_speed_1e5_m_s": 6.1, "ballistic_conductance_1e15_S_m2": {"(001)": 1.06, "(110)": 1.03, "(111)": 1.03}}, "LAK": {"rho_lambda_1e-16_ohm_m2": 7.17, "mean_speed_1e5_m_s": 6.27, "ballistic_conductance_1e15_S_m2": {"(001)": 1.07, "(110)": 1.03, "(111)": 1.04}}, "HSE06": {"rho_lambda_1e-16_ohm_m2": 7.46, "mean_speed_1e5_m_s": 7.18, "ballistic_conductance_1e15_S_m2": {"(001)": 1.03, "(110)": 0.993, "(111)": 0.999}}, "r²SCAN with spin–orbit coupling": {"rho_lambda_1e-16_ohm_m2": 7.53, "mean_speed_1e5_m_s": 5.99, "ballistic_conductance_1e15_S_m2": {"(001)": 1.02, "(110)": 0.985, "(111)": 0.994}}}, "at_0_K": {"Hall_coefficient_1e-10_m3_C": {"r²SCAN": {"equal_mean_free_paths": -1.73, "equal_relaxation_times": -1.64}}, "largest_change_of_a_component_with_finer_meshes_and_sheets_in_r²SCAN": {"equal_mean_free_paths": {"1e-10_m3_C": 0.001, "percent_of_the_largest_component": 0.1}, "equal_relaxation_times": {"1e-10_m3_C": 0.002, "percent_of_the_largest_component": 0.1}}}, "copper_calculated_likewise": {"Hall_coefficient_at_295_K_1e-10_m3_C": {"with_the_phonons'_scattering": {"r²SCAN": -0.399, "PBEsol": -0.389, "RPBE": -0.477}, "equal_mean_free_paths": {"r²SCAN": -0.357, "PBEsol": -0.358, "LAK": -0.35, "HSE06": -0.375}, "equal_relaxation_times": {"r²SCAN": -0.452, "PBEsol": -0.453, "LAK": -0.444, "HSE06": -0.472}}, "transverse_magnetoresistance_at_100_T_nm_percent": {"r²SCAN": 0.027, "PBEsol": 0.027, "LAK": 0.027, "HSE06": 0.028}}, "structure_in_r²SCAN": {"conventional_cell": {"lengths_A": [4.511, 4.511, 4.511], "angles_deg": [90.0, 90.0, 90.0]}, "primitive_vectors_A": [[0.0, 2.2555, 2.2555], [2.2555, 0.0, 2.2555], [2.2555, 2.2555, 0.0]], "fractional_sites": [["Ta", 0.0, 0.0, 0.0], ["H", 0.25, 0.25, 0.25], ["H", 0.75, 0.75, 0.75]]}, "run_times": ["r²SCAN relaxation of the crystal, with a search for lower electronic states, in our DFT code (3 atoms): 23 s on 32 vCPUs (Intel Xeon).", "r²SCAN Fermi sheets at 295 K, with their orbits in a magnetic field, in our DFT code (3 atoms): 100 s on 16 vCPUs (Intel Xeon).", "r²SCAN Fermi sheets at 0 K, with their orbits in a magnetic field, in our DFT code, 2 runs (3 atoms): 20 to 35 s each on 16 vCPUs (Intel Xeon).", "PBEsol Fermi sheets at 295 K, with their orbits in a magnetic field, in our DFT code (3 atoms): 80 s on 16 vCPUs (Intel Xeon).", "LAK Fermi sheets at 295 K, with their orbits in a magnetic field, in our DFT code (3 atoms): 39 s on 16 vCPUs (AMD EPYC).", "HSE06 Fermi sheets at 295 K, with their orbits in a magnetic field, in our DFT code (3 atoms): 47 s on 16 vCPUs (AMD EPYC).", "r²SCAN with spin–orbit coupling Fermi sheets at 295 K, with their orbits in a magnetic field, in our DFT code (3 atoms): 58 s on 16 vCPUs (AMD EPYC).", "r²SCAN phonons and their Hall coefficient, in our DFT code (3 atoms): 248 s on 32 vCPUs (AMD EPYC).", "PBEsol relaxation of the crystal, with a search for lower electronic states, in our DFT code (3 atoms): 17 s on 32 vCPUs (Intel Xeon).", "PBEsol phonons and their Hall coefficient, in our DFT code (3 atoms): 401 s on 32 vCPUs (AMD EPYC 9755).", "RPBE relaxation of the crystal, with a search for lower electronic states, in our DFT code (3 atoms): 17 s on 32 vCPUs (AMD EPYC).", "RPBE phonons and their Hall coefficient, in our DFT code (3 atoms): 323 s on 32 vCPUs (AMD EPYC 9755)."]}